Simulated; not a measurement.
{"formula": "InSiS3", "space_group": "P-31m", "property": "vacancy", "of": {"defect": "Si vacancy", "charge": 0}, "method": {"name": "r²SCAN+rVV10 supercell, relaxed in a fixed cell", "program": "dft", "known_error": "In 25 pure metals the vacancy's energy was 0.3 eV from the measured one on average and up to 1.1 eV off, and five vacancies other than O's in compounds with a gap were 0.2 to 1.1 eV too low; no alloy or metallic compound was checked, and of magnetic compounds only two oxides, whose O vacancies were 0.3 and 0.9 eV too high."}, "notes": ["It is in a supercell of 60 atoms that repeats every 10.8 Å.", "In the compound the chemical potential of Si is at most its element's, and wherever it is lower, the vacancy costs less by as much.", "Only the neutral defect was calculated, though in a crystal with a gap a charged one may cost less.", "The remaining notes are on the crystal's structure and ground state.", "The gap in r²SCAN+rVV10 is typically 20 to 30% too narrow, by our tests."], "caution": "Some of these results are doubtful; see the notes after them.", "values": {"formation_energy_with_its_atom_put_in_its_element_eV": 3.05, "element_as": "Si (space group Fd-3m)", "change_of_net_moment_muB": 0.0}, "structure": {"cell": {"a": 6.209, "c": 6.546}, "sites": [["In", "2c", "1/3", "2/3", 0], ["Si", "2e", 0, 0, 0.1721], ["S", "6k", 0.3324, 0, 0.2568]], "relaxed_in": "r²SCAN+rVV10", "starting_structure": "a calculated one from the Alexandria database"}, "ground_state": {"method": "r²SCAN+rVV10", "program": "dft", "energy_above_hull_meV_per_atom": 0, "magnetic_order": "none"}, "notes_on_the_results": {"notes": ["With no atom moved, it would take 5.86 eV in a run without spin, and perhaps far less with spin.", "Relaxing moves the nearest atoms: 3 S by between 1.29 Å inwards and 0.26 Å outwards; 1 Si by 0.28 Å inwards. The distances that shorten by 0.4 Å or more, to under 3.6 Å, are 1 S–S from 3.57 to 2.08 Å, 1 S–Si from 3.48 to 2.18 Å, 1 S–S from 3.57 to 3.15 Å, 1 S–S from 3.95 to 3.33 Å and 1 S–S from 3.95 to 3.49 Å.", "The crystal's gap in r²SCAN+rVV10 is 1.62 eV, and the vacancy leaves 2.0 electrons in it, about 0.5 eV above the valence band.", "A learned potential (PET-OMat) gave DFT its first guess. It also pushed the atoms around this vacancy to look for other minima, and the lowest that it reached in that way led DFT to a higher form. Two further starting structures for DFT had a new bond between two of the vacancy's anions, or one anion moved into the empty site. One of the second kind gave the lowest form. Also relaxed: the same site from a pushed guess, 0.18 eV higher (its largest move is Si's 1.06 Å and its shortest new contact is S–S at 2.11 Å); the same site from its first guess, 0.60 eV higher (its largest move is Si's 1.13 Å and its shortest new contact is S–Si at 2.34 Å)."]}, "run_times": {"this_property": ["The learned potential PET-OMat, relaxations of a supercell with a vacancy (59 atoms, 1 defect position): 39 s on 16 vCPUs (AMD EPYC).", "r²SCAN+rVV10 relaxation in a fixed cell (59 atoms, 9 k-points, 5 steps): 64 s on 4 vCPUs (Intel Xeon 6975P-C).", "r²SCAN+rVV10 relaxation in a fixed cell, 2 runs (59 atoms, 9 k-points): 5 s (spin-polarised, 4 steps) and 5 s (12 steps) on one H100 GPU.", "r²SCAN+rVV10 relaxation in a fixed cell, 2 runs (59 atoms, 9 k-points): 24 s (5 steps) and 49 s (spin-polarised, 6 steps) on 16 vCPUs (Intel Xeon).", "r²SCAN+rVV10 single point, 9 runs: from 7 s (10 atoms, 54 k-points) to 1.7 min (59 atoms, 9 k-points, spin-polarised) on 4 vCPUs, summing to 9.1 min.", "r²SCAN+rVV10 relaxation in a fixed cell, 3 runs (9 k-points): from 37 s (59 atoms, 9 steps) to 73 s (59 atoms, 13 steps) on 16 vCPUs (Intel Xeon), summing to 2.7 min.", "r²SCAN+rVV10 single point, 5 runs (59 atoms): from 36 s to 62 s (both of those: 9 k-points, spin-polarised) on 16 vCPUs (Intel Xeon), summing to 3.7 min.", "Together these used 2.9 vCPU-hours and 10 s of an H100.", "Its runs, timed or not, include those on the perfect crystal, but not any shared ones behind its element's energy."]}}